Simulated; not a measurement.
{"series": "Core levels after a step on hydroxylated monoclinic ZrO₂(001), with 7.5 bridging OH per nm²: a precursor of Al binds at O–H and loses Me as CH₄", "what_changes": "the rest of the precursor", "about": "These values are gathered from the members' own records, and the series may have further members that aren't given here. A pair of members is compared in the methods that have both. The methods disagree on it if two put it in opposite orders, each by more than any stated margin, and it's otherwise too close to tell if one is within that margin. Signs are counted likewise. A percentage is null where the mean size is within the margin. Agreement between methods doesn't show that they're right.", "quantities": [{"quantity": "Al 2p3/2 binding energy from the clean face's vacuum level, in eV", "methods_and_checks": ["Plane-wave PAW DFT in VASP 6.6.1, as the difference of total energies with and without a core hole, corrected on a surface for the hole's periodic images. Each functional takes the same structure, which r²SCAN+rVV10 in our DFT code relaxed, mostly from a learned potential's proposal. Each element's binding energies are tied to one measured line, so the functionals' agreement on their size shows little, and it's their changes between members that test them. The runs have a frozen core, and on our test molecules r²SCAN's 2p shifts of Al, Si, P and S were on average 6 to 7% larger than all-electron PySCF's, by up to 0.6 eV, and some metals' were off by as large a share or more. A small shift whose initial- and final-state parts nearly cancel can be off by a larger one. A member with unlike atoms of an element gives the sort that its note names. Unless the quantity names an element, that atom can be of another element from one member to the next, as the one that binds comes first. Outside metals each face has its own zero, its vacuum level, so a change of binding energy between faces includes that of their potentials, and spectra wouldn't show it as it stands. Members can differ in their site and coverage, and their own records have the known errors."], "members": [{"member": "AlMe₂(OiPr) monomer", "note": "2p3/2 of Al in C4H10AlO, bonded to O and C, and to 3 O of the surface; its sort is unchecked against measurements", "r²SCAN": 78.35, "HSE06": 78.32, "PBEsol": 78.17}, {"member": "AlMe₂Cl monomer", "note": "2p3/2 of Al in CH3AlCl, bonded to C and Cl, and to 3 O of the surface; its sort is unchecked against measurements", "r²SCAN": 78.45, "HSE06": 78.43, "PBEsol": 78.27}], "agreement": {"margin": 0.1, "all methods": {"on_each_member's_sign": {"agree": 2, "disagree": 0}, "on_each_pair's_order": {"agree": 0, "disagree": 0, "too_close_to_tell": 1}}, "HSE06 against r²SCAN": {"on_each_member's_sign": {"agree": 2, "disagree": 0}, "on_each_pair's_order": {"agree": 0, "disagree": 0, "too_close_to_tell": 1}, "mean_difference": -0.025, "mean_absolute_difference_as_percent_of_the_mean_size": 0.0, "mean_absolute_difference_in_changes_between_members_as_percent_of_their_mean_size": 10.0}, "PBEsol against r²SCAN": {"on_each_member's_sign": {"agree": 2, "disagree": 0}, "on_each_pair's_order": {"agree": 0, "disagree": 0, "too_close_to_tell": 1}, "mean_difference": -0.18, "mean_absolute_difference_as_percent_of_the_mean_size": 0.2, "mean_absolute_difference_in_changes_between_members_as_percent_of_their_mean_size": 0.0}}}, {"quantity": "C 1s binding energy from the clean face's vacuum level, in eV", "methods_and_checks": ["Plane-wave PAW DFT in VASP 6.6.1, as the difference of total energies with and without a core hole, corrected on a surface for the hole's periodic images. Each functional takes the same structure, which r²SCAN+rVV10 in our DFT code relaxed, mostly from a learned potential's proposal. Each element's binding energies are tied to one measured line, so the functionals' agreement on their size shows little, and it's their changes between members that test them. The runs have a frozen core, and on our test molecules r²SCAN's 2p shifts of Al, Si, P and S were on average 6 to 7% larger than all-electron PySCF's, by up to 0.6 eV, and some metals' were off by as large a share or more. A small shift whose initial- and final-state parts nearly cancel can be off by a larger one. A member with unlike atoms of an element gives the sort that its note names. Unless the quantity names an element, that atom can be of another element from one member to the next, as the one that binds comes first. Outside metals each face has its own zero, its vacuum level, so a change of binding energy between faces includes that of their potentials, and spectra wouldn't show it as it stands. Members can differ in their site and coverage, and their own records have the known errors."], "members": [{"member": "AlMe₂(OiPr) monomer", "note": "1s of C in C4H10AlO, bonded to H, O and 2 C; its sort is unchecked against measurements", "r²SCAN": 290.96, "HSE06": 291.04, "PBEsol": 290.98}, {"member": "AlMe₂Cl monomer", "note": "1s of C in CH3AlCl, bonded to 3 H and Al; its sort is unchecked against measurements", "r²SCAN": 287.94, "HSE06": 288.02, "PBEsol": 288.05}], "agreement": {"margin": 0.1, "all methods": {"on_each_member's_sign": {"agree": 2, "disagree": 0}, "on_each_pair's_order": {"agree": 1, "disagree": 0}}, "HSE06 against r²SCAN": {"on_each_member's_sign": {"agree": 2, "disagree": 0}, "on_each_pair's_order": {"agree": 1, "disagree": 0}, "mean_difference": 0.08, "mean_absolute_difference_as_percent_of_the_mean_size": 0.0, "mean_absolute_difference_in_changes_between_members_as_percent_of_their_mean_size": 0.0}, "PBEsol against r²SCAN": {"on_each_member's_sign": {"agree": 2, "disagree": 0}, "on_each_pair's_order": {"agree": 1, "disagree": 0}, "mean_difference": 0.065, "mean_absolute_difference_as_percent_of_the_mean_size": 0.0, "mean_absolute_difference_in_changes_between_members_as_percent_of_their_mean_size": 3.0}}}, {"quantity": "shift from the substrate's own line, of a surface atom that the species has changed, in eV", "methods_and_checks": ["Plane-wave PAW DFT in VASP 6.6.1, as the difference of total energies with and without a core hole, corrected on a surface for the hole's periodic images. Each functional takes the same structure, which r²SCAN+rVV10 in our DFT code relaxed, mostly from a learned potential's proposal. Each element's binding energies are tied to one measured line, so the functionals' agreement on their size shows little, and it's their changes between members that test them. The runs have a frozen core, and on our test molecules r²SCAN's 2p shifts of Al, Si, P and S were on average 6 to 7% larger than all-electron PySCF's, by up to 0.6 eV, and some metals' were off by as large a share or more. A small shift whose initial- and final-state parts nearly cancel can be off by a larger one. A member with unlike atoms of an element gives the sort that its note names. Unless the quantity names an element, that atom can be of another element from one member to the next, as the one that binds comes first. Outside metals each face has its own zero, its vacuum level, so a change of binding energy between faces includes that of their potentials, and spectra wouldn't show it as it stands. Members can differ in their site and coverage, and their own records have the known errors."], "members": [{"member": "AlMe₂(OiPr) monomer", "note": "1s of surface O bonded to 2 Zr, and to Al of the species; the mean of 1 at -0.10 and 1 at 0.42 in r²SCAN; its sort is unchecked against measurements", "r²SCAN": 0.16, "HSE06": 0.14, "PBEsol": 0.14}, {"member": "AlMe₂Cl monomer", "note": "1s of surface O bonded to 2 Zr, and to Al of the species; the mean of 1 at 0.01 and 1 at 0.44 in r²SCAN; its sort is unchecked against measurements", "r²SCAN": 0.22, "HSE06": 0.22, "PBEsol": 0.2}], "agreement": {"margin": 0.1, "all methods": {"on_each_member's_sign": {"agree": 2, "disagree": 0}, "on_each_pair's_order": {"agree": 0, "disagree": 0, "too_close_to_tell": 1}}, "HSE06 against r²SCAN": {"on_each_member's_sign": {"agree": 2, "disagree": 0}, "on_each_pair's_order": {"agree": 0, "disagree": 0, "too_close_to_tell": 1}, "mean_difference": -0.01, "mean_absolute_difference_as_percent_of_the_mean_size": 5.3, "mean_absolute_difference_in_changes_between_members_as_percent_of_their_mean_size": null}, "PBEsol against r²SCAN": {"on_each_member's_sign": {"agree": 2, "disagree": 0}, "on_each_pair's_order": {"agree": 0, "disagree": 0, "too_close_to_tell": 1}, "mean_difference": -0.02, "mean_absolute_difference_as_percent_of_the_mean_size": 10.5, "mean_absolute_difference_in_changes_between_members_as_percent_of_their_mean_size": null}}}]}